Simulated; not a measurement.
{"material": "amorphous NdScO₃ on 4H-SiC", "family": "amorphous insulators on GaN and silicon carbide", "design": {"channel": "4H-SiC", "host": "Sc", "guest": "Nd", "share": 0.5, "nitrogen": 0}, "what": "band alignment of amorphous NdScO₃ on 4H-SiC(0001)", "method": "The line-up is the mean of 10 stacks in r²SCAN, and the insulator's edges are the median of 6 vibrating cells in dielectric-dependent PBE0. All were quenched with the learned potential PET-MAD. The channel's edges are HSE06's, with spin–orbit coupling. The code is our DFT code, but for the channel's lattice and spin–orbit shift and the permittivity, which are VASP's. The interfaces are abrupt, with no interlayer. A stack has a gap if r²SCAN gives it over 0.3 eV at its one k-point. The others are averaged in, and the barriers are unsound if they are the majority. The optical permittivity is from r²SCAN in VASP.", "check_against_measurements": {"summary": "Barriers for holes were compared with 18 photoemission values from three groups, mostly of simple oxides on GaN. A change of insulator within one group's values was 0.63 eV off, against 1.03 eV for predicting no change, but among the metal oxides alone it was hardly better than predicting no change. Barriers for electrons failed the same check (1.6 eV off, no better than no change), and oxynitrides, the interface's own dipole and the other properties are unchecked.", "properties": {"barrier for holes": {"bar": "missed, with an error in a change of 0.63 eV, where 0.5 was allowed and predicting no change gives 1.03", "least_change_taken_as_resolved": "0.65 eV"}}, "failed": {"barrier for electrons": "an error in a change of 1.63 eV, against a bar of 0.50 and 1.60 for predicting no change"}}, "known_limit": "Against 12 measured cases on GaN and SiC, ten of this method's conduction edges were within about 0.8 eV, as often high as low. MgO's was about 3 eV too low, and that of an oxide of Al and Ti 1.5 eV too high. So a change in the barrier for electrons between insulators was no better than predicting none. Where our DFT code holds a lanthanide's 4f shell in the core, it uses pslibrary's PAW files with an added f projector. That projector was set by agreement with VASP, so a repeat in VASP isn't wholly independent.", "caveats": ["The learned potential treated Nd as La. DFT has Nd with its 4f shell in the core, so the edges leave out any 4f levels.", "By our own rule, a cell is partly crystallised if its cations' strongest Bragg peak is over half a perfect crystal's. Glassy ones have 0.15 to 0.4 of it, and some lie between.", "The hybrid's gaps of these glasses can miss those of real films by about 2 eV either way. Silica's is 9.9 eV against a measured 8.9 (Afanas'ev and Stesmans, 2000), and MgO's barriers on GaN are 2.3 eV for holes and 0.1 for electrons, against a measured 1.2 and 2.8 (Supardan and colleagues, 2019)."], "percent_of_stacks_with_a_gap": 100.0, "channel_gap_ev": 3.137, "values": {"electron_barrier_ev": 0.243, "hole_barrier_ev": 1.981, "insulator_gap_ev": 5.361, "density_g_cm3": 5.392, "optical_permittivity": 4.164}, "standard_errors_of_sampling": {"electron_barrier_ev": 0.165, "hole_barrier_ev": 0.136, "insulator_gap_ev": 0.103, "density_g_cm3": 0.04, "optical_permittivity": 0.04}, "partly_crystallised_but_counted_with_the_rest": {"stacks": "0 of 10", "cells_of_the_glass": "1 of 6"}, "definitions": "The barrier for holes is the channel's valence edge less the insulator's, and that for electrons is the insulator's conduction edge less the channel's. By our own rule, the glass's valence edge passes over one filled level for every 20 anions, which in oxides usually puts it 0.2 to 0.7 eV under the highest, and with nitrogen can put it further. Its conduction edge passes over up to as many empty levels that are spread over fewer than ten atoms.", "run_times": ["r²SCAN and HSE06 on the channel's crystal in our DFT code (8 atoms): 8 s on 16 vCPUs (Intel Xeon).", "melt, quench and vibrations of the glass with PET-MAD, 6 runs (100 atoms): 2,525 to 7,124 s each on 4 vCPUs (AMD EPYC).", "r²SCAN relaxation of the glass in our DFT code, 6 runs (100 atoms): 123 to 867 s each on 16 vCPUs (AMD EPYC, Intel Xeon).", "levels of the glass in our DFT code, once with HSE06 and twice with dielectric-dependent PBE0, 6 runs (100 atoms): 252 to 1,923 s each on 16 vCPUs (AMD EPYC).", "melt and quench of the insulator on the channel with PET-MAD, 10 runs (275 atoms): 796 to 2,896 s each on 16 vCPUs (AMD EPYC, Intel Xeon).", "r²SCAN relaxation of the stack in our DFT code, 10 runs (371 atoms): 306 to 599 s each on 16 vCPUs (Intel Xeon)."]}